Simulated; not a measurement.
{"what": "The passage of one Xe atom from the gas through monolayer h-BN with a triangular 16-atom hole (ten B and six N) whose 12 rim atoms are replaced by O.", "series": ["Gases through monolayer h-BN with a triangular 16-atom hole (ten B and six N) whose 12 rim atoms are replaced by O (the gas changes)", "Xe through openings in monolayer h-BN (the opening changes)"], "method": "Plane-wave PAW DFT in VASP 6.6.1, with Gaussian smearing of 0.01 eV, and a correction of the energy for the cell's dipole. Structures, and every value that names no other method, are from r²SCAN+rVV10 on Γ alone, at its own lattice constant. Structures, paths and vibrations are on quicker settings (450 eV, coarser grids and softer datasets), and the values under energies are single points at 500 eV. At each minimum and top the next lower total moment was tried too. So was the next higher, if the free guest and the empty sheet have that much, if moments were opposed, or if the gap for turning a spin was under 1.2 eV. Where a low-lying state had two or more unpaired electrons on separate atoms, one start with those opposed was tried as well. The values of HSE06+D3(BJ), rev-vdW-DF2, RPBE+D3(0) are single points at those structures, from r²SCAN+rVV10's lowest spin state and any of another total within 0.4 eV, and not their own minima or saddles. D3 is added by the library dftd3, with no three-body term. The periodic cell is neutral, with one guest, and the sheet free-standing, with no substrate or field. Spin is collinear, with no spin–orbit coupling. Energies are static, with no zero-point or thermal terms, except where they say so.", "search": "The learned potential PET-MAD-S 1.6 proposed the structures. It relaxed the gas from 36 random places and turns within the sheet, each at a fixed height and within 4.0 Å of the defect's middle, and from ten above it. From 1 of the lowest of those in which the gas and the sheet stayed whole, it pulled the gas out to both sides, which gave 1 whole way through. r²SCAN+rVV10 followed the lowest from end to end, by our own optimiser: each image was relaxed across the path, with a spring to its proposed place, and the saddles of any highest humps were then converged with no spring. A saddle's order was tested only in the gas's own vibrations. Minima were relaxed in r²SCAN+rVV10 with every atom free and the cell fixed. No way was tried on which the gas comes out in pieces or changes atoms with the sheet, and reactions weren't searched for, so a lower route or minimum may exist.", "lab_check": "This kind missed four of its five marks against measurements, in r²SCAN+rVV10, one of them only for want of two rates. The barriers out of bilayer silica's cage for Ar, Kr and Xe are 1% under, 11% over and 22% over those that we infer from release temperatures on Ru (Zhong et al., Adv. Funct. Mater. 29, 1806583), so their rise from Ar to Xe is 57% too steep. Ten wells on graphene are 19% deeper in all than values scaled from graphite's, and neon's twice as deep. Three wells' heights are within 4%. Of twelve measured limits on rates through perfect sheets, ten are met, and for two we have no rate. We found no measured barrier for a known vacancy, boundary or hole, so those are unchecked.", "known_errors": "The search can miss a lower path or minimum. Eight random cases were searched again, harder and from another seed: seven gave the same within 2 meV, and one a top 16% higher. In cells 1.8 times as large, three cases on graphene and h-BN had tops and wells within 7%. The other functionals are at the main one's lattice constant, so part of their spread is strain. In graphene and h-BN, RPBE gains about 0.8 eV for each Å by which the sheet's bonds lengthen in all, which can be most of a low barrier, and rev-vdW-DF2 a third of that. On the chalcogenides that turns the relaxations' noise into up to 0.01 eV, or all of helium's well. ", "definitions": "Energies count from the free, relaxed gas and the empty sheet, unless they say otherwise. The path runs from above the sheet to below it. A height is that of the gas's centre of mass over the sheet's middle plane, as that lies about the opening. A well is a minimum in which the gas is whole, and none of its atoms lies within 1.2 times their covalent radii's sum of one of the sheet's. A minimum that fails that test counts as bonded, but for a noble gas's. The energy that is simply called the well's is that of the lowest before the path's first hump, or where the faces are alike or, as here, a flat sheet buckles by under 0.3 Å, of any deeper one after its last, whose mirror image would come first. One within the opening is any between the first and last humps, and can lie outside the sheet. The contacts are the shortest, and the tightest for the atoms' covalent radii, and needn't be whole shells. An element's widening is the mean move, away from the gas and within the sheet's plane, of its atom that is nearest to the gas and any up to 0.3 Å further.", "empty_sheet": {"cell": "B54O12N46", "lattice_constant_A": 2.498, "faces_are_alike": false, "widest_straight_channel_radius_to_the_nuclei_A": 3.88, "buckling_A": 0.17, "cell_moment_muB": 0, "gap_between_the_cells_levels_at_Γ_eV": {"r²SCAN+rVV10": 5.56, "HSE06+D3(BJ)": 6.05}, "about": "This is the lowest form that was found from starts near the plain cut. One whose atoms have hopped to other sites could be lower.", "largest_move_as_the_opening_relaxed_A": 0.14}, "free_gas": {"moment_muB": 0}, "outcome": "In r²SCAN+rVV10 the path's images show no hump of over 0.02 eV, so no saddle was climbed.", "energies": {"well_over_the_free_gas_eV": {"r²SCAN+rVV10": -0.138, "HSE06+D3(BJ)": -0.165, "rev-vdW-DF2": -0.14, "RPBE+D3(0)": -0.153}}, "agreement": {"well_over_the_free_gas": "The 4 functionals span 0.027 eV (20% of r²SCAN+rVV10's value), and agree on the sign."}, "well": {"height_A": 0.85, "from_the_axis_A": 0.0, "closest_contacts_A": ["Xe to O 3.98", "Xe to O 3.98", "Xe to O 3.98", "Xe to O 3.98", "Xe to O 3.98", "Xe to O 3.98"], "bader_charge_e": 0.01, "largest_move_of_a_sheet_atom_A": 0.04, "cell_moment_muB": 0, "gap_between_the_cells_levels_at_Γ_eV": {"r²SCAN+rVV10": 5.56, "HSE06+D3(BJ)": 6.05}}, "path": {"about": "In r²SCAN+rVV10 on the quicker settings, with the smearing's entropy. Here energies count from the first image, in which the gas is already near the sheet, at about -0.07 eV from the free gas. The images include the saddles that were climbed. The others are only roughly relaxed, on springs, and can lie a few per cent over those. Of two humps that mirror each other only one was climbed.", "images_height_A": [3.02, 2.47, 1.92, 1.37, 0.82, 0.27, -0.28, -0.83, -1.38, -1.93, -2.48, -3.03], "images_eV": [0.0, -0.02, -0.05, -0.06, -0.07, -0.06, -0.06, -0.07, -0.06, -0.05, -0.02, 0.0]}, "structures": {"about": "Cartesian positions in Å, from r²SCAN+rVV10, of the guest and then of 30 of the sheet's atoms about its way.", "cell": [[19.986, 0.0, 0.0], [-9.993, 17.309, 0.0], [0.0, 0.0, 14.0]], "empty": ["B -2.45 4.35 -0.03", "O -1.22 3.69 -0.04", "N -2.48 5.79 0.01", "B 2.54 -4.30 -0.05", "N 3.77 -5.04 -0.01", "O 2.58 -2.90 -0.06", "O 3.81 -0.78 -0.06", "B 0.00 4.35 -0.02", "O 1.22 3.69 -0.04", "N 0.00 5.79 0.02", "B 3.76 -2.17 -0.04", "N 5.01 -2.89 0.01", "B 4.99 -0.05 -0.04", "N 6.25 -0.75 0.00", "O 5.03 1.33 -0.06", "B 2.45 4.35 -0.03", "O 3.66 3.69 -0.05", "N 2.48 5.79 0.00", "N -6.25 -0.75 0.02", "N -3.77 -5.04 0.01", "N -5.01 -2.89 0.03", "B -4.99 -0.05 -0.02", "O -3.81 -0.78 -0.04", "O -5.03 1.33 -0.04", "B -2.54 -4.30 -0.03", "O -1.36 -5.02 -0.05", "B -3.76 -2.17 -0.02", "O -2.58 -2.90 -0.04", "O -3.66 3.69 -0.05", "O 1.36 -5.02 -0.07"], "well": ["Xe 0.00 0.00 0.80", "B -2.45 4.35 -0.04", "O -1.22 3.69 -0.06", "N -2.48 5.79 0.01", "B 2.54 -4.30 -0.05", "N 3.77 -5.04 0.00", "O 2.58 -2.90 -0.08", "O 3.81 -0.78 -0.07", "B 0.00 4.35 -0.03", "O 1.22 3.69 -0.06", "N 0.00 5.79 0.03", "B 3.76 -2.17 -0.04", "N 5.01 -2.89 0.02", "B 4.99 -0.05 -0.05", "N 6.25 -0.75 0.00", "O 5.03 1.33 -0.08", "B 2.45 4.35 -0.04", "O 3.66 3.69 -0.07", "N 2.48 5.79 0.01", "N -6.25 -0.75 0.01", "N -3.77 -5.04 0.01", "N -5.01 -2.89 0.03", "B -4.99 -0.05 -0.04", "O -3.81 -0.78 -0.06", "O -5.03 1.33 -0.07", "B -2.54 -4.30 -0.04", "O -1.36 -5.02 -0.07", "B -3.76 -2.17 -0.03", "O -2.58 -2.90 -0.06", "O -3.66 3.69 -0.07", "O 1.36 -5.02 -0.08"]}, "run_times": ["r²SCAN+rVV10 relaxations of the perfect sheet's unit in VASP, at eight lattice constants (2 atoms): 412 s on 8 vCPUs (AMD EPYC).", "starting structures, relaxed by the learned potential PET-MAD-S 1.6, 2 runs (112 atoms): 98 to 314 s each on 4 vCPUs (AMD EPYC).", "r²SCAN+rVV10 relaxation in VASP, with any trials of other spin states, 6 runs (112 to 113 atoms): 1,488 to 11,978 s each on 16 vCPUs (AMD EPYC, Intel Xeon).", "a search for resting places and paths, by the learned potential PET-MAD-S 1.6 (113 atoms): 206 s on 8 vCPUs (AMD EPYC).", "r²SCAN+rVV10 relaxation of one image across its path, in VASP, 12 runs (113 atoms): 334 to 702 s each on 16 vCPUs (AMD EPYC, Intel Xeon).", "single points in VASP, with any trials of other spin states, by r²SCAN+rVV10, rev-vdW-DF2, RPBE+D3(0), 2 runs (112 to 113 atoms): 1,114 to 2,484 s each on 16 vCPUs (AMD EPYC).", "single points in VASP, with any trials of other spin states, by r²SCAN+rVV10, HSE06+D3(BJ), 2 runs (112 to 113 atoms): 1,352 to 1,456 s each on 32 vCPUs (AMD EPYC, Intel Xeon).", "single points in VASP, with any trials of other spin states, by r²SCAN+rVV10, rev-vdW-DF2, RPBE+D3(0) (1 atoms): 197 s on 8 vCPUs (AMD EPYC).", "single points in VASP, with any trials of other spin states, by r²SCAN+rVV10, HSE06+D3(BJ) (1 atoms): 179 s on 8 vCPUs (AMD EPYC).", "single points in VASP, with any trials of other spin states, by r²SCAN+rVV10 (1 atoms): 55 s on 8 vCPUs (AMD EPYC)."]}